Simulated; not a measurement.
{"formula": "Mg8Zn2Ga", "space_group": "C2/m", "property": "orbital make-up of the electronic states", "method": {"name": "r²SCAN, with Löwdin's projections of the states", "program": "our DFT code", "known_error": "In our tests on 61 crystals, our DFT code and VASP agreed within 0.05 eV on a centre and 1 point on a share nine times in ten, but another choice of orbitals often changes a share by 10 to 60% of itself, and typically moves a centre by 0.1 eV, or by 0.3 for an early metal's d and 0.7 for a metal's p."}, "notes": ["Our DFT code projects the states on free atoms' orbitals, made orthogonal by Löwdin's method, and our own script averages over energy, so counts and shares are approximate.", "A shell's centre is the mean energy of the middle 80% of its filled states, over all its element's atoms, and its marks are the means around their 10% and 90% points. Its count includes its share of the bonds, so a formally empty shell has one too.", "In our tests against measurement (in arXiv:1505.05245 and arXiv:2007.11150), r²SCAN put the d states of Zn and Cd 1.6 to 3.2 eV too high.", "Energies are from the Fermi level, and states are counted down to −17 eV. A shell may have gaps between its marks, so its centre is a mean and needn't be a level. Weight in a distant band can pull a mark far out, and the centre too.", "Densities of states are of both spins, and are converged to about 5%, except beside narrow peaks and in dips. Those at the Fermi level are averaged over about 0.1 eV, so beside a steep edge they take in its tail."], "caution": "Some of these results are doubtful; see the notes after them.", "structure": {"cell": {"a": 15.488, "b": 4.575, "c": 6.766, "beta": 113.35}, "sites": [["Mg", "4i", 0.1005, 0, 0.4512], ["Mg", "4i", 0.1704, 0, 0.9344], ["Mg", "4i", 0.3137, 0, 0.7316], ["Mg", "4i", 0.4757, 0, 0.2316], ["Zn", "4i", 0.3171, 0, 0.3267], ["Ga", "2a", 0, 0, 0]], "relaxed_in": "r²SCAN", "starting_structure": "a calculated one from the Alexandria database"}, "values": {"filled_shells": {"Zn 3d": {"electrons_per_atom": 10.0, "centre_eV": -7.62, "lower_mark_eV": -7.7, "upper_mark_eV": -7.6}, "Ga 4s": {"electrons_per_atom": 1.7, "centre_eV": -6.35, "lower_mark_eV": -8.2, "upper_mark_eV": -2.3}, "Ga 4p": {"electrons_per_atom": 3.9, "centre_eV": -2.54, "lower_mark_eV": -4.8, "upper_mark_eV": -0.6}}, "states_at_the_fermi_level_per_eV_per_atom": 0.32, "mean_states_per_eV_per_atom_in_ranges_from_the_fermi_level": {"−1.5 to 0 eV": 0.34, "−0.3 to 0 eV": 0.32, "0 to 0.3 eV": 0.33, "0 to 1.5 eV": 0.34}, "shares_at_the_fermi_level_percent": {"Ga 4p": 15, "Ga 4s": 1, "the rest": 83}, "states_at_the_fermi_level_per_eV_per_atom_of_its_element": {"Zn 3d": 0.004, "Ga 4s": 0.053, "Ga 4p": 0.52}}, "ground_state": {"method": "r²SCAN", "program": "our DFT code", "energy_above_hull_meV_per_atom": 33, "magnetic_order": "none"}, "notes_on_the_results": {"notes": ["Within 1.5 eV of the Fermi level the density of states, per eV and atom and averaged over about 0.1 eV, is highest (0.39) at the upper end of that range. Within 1.5 eV of the Fermi level it is lowest (0.31) at −0.05 eV.", "The rest of the states lies in shells that aren't named, such as most elements' outer s, or in no orbital, as between the atoms. At the Fermi level it is so large that the named shells are a poor description. Most metals' empty p shells aren't projected on, so their neighbours' counts and shares take in part of that weight."]}, "run_times": {"this_property": ["Our DFT code, r²SCAN single point with density of states (11 atoms, 384 k-points, 2,475-point k-mesh for the density of states): 54 s on 16 vCPUs (AMD EPYC)."]}}